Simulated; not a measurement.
{"formula": "CsYMnCl6", "space_group": "P312", "property": "magnetic ground state among collinear orders", "method": {"name": "r²SCAN+U+rVV10 (U = 1.7 eV on Mn)", "program": "dft", "known_error": "On oxides and halides with a U in our tests, it told rightly whether a magnet has a net moment or is an antiferromagnet in 158 of 184, missed measured ordered moments by 0.3 μB on average, and gave an order to 10 of 11 that really have none. Its competing phases and elements may have used any of our builds. Put on one zero, their energies agreed within 0.13 meV per atom in nine of ten, but about one magnetic run in fifty ended in another state."}, "notes": ["The moments are spins alone, and a site's is that within a sphere whose radius is about 0.4 of its atom's shortest bond.", "In our tests on five chlorides and bromides, the gap in r²SCAN with a U was up to 1.5 eV too narrow."], "caution": "Some of these results are doubtful; see the notes after them.", "values": {"magnetic_order": "ferromagnetic", "kind_of_order_is_decided_in_this_method": false, "net_moment_μB_per_formula_unit": 5.0, "magnetisation_T": 0.19, "site_moments_μB": {"Mn": 4.51}, "list_of_orders": [{"order": "spins opposed in 2/3 of the Mn–Mn pairs at 6.73 Å and all at 7.63 Å", "energy_meV_per_magnetic_atom": -0.1}, {"order": "spins opposed in 2/3 of the Mn–Mn pairs at 6.73 Å and none at 7.63 Å", "energy_meV_per_magnetic_atom": -0.1}, {"order": "spins opposed in none of the Mn–Mn pairs at 6.73 Å and all at 7.63 Å", "energy_meV_per_magnetic_atom": 0.0}, {"order": "parallel spins", "energy_meV_per_magnetic_atom": 0}]}, "structure": {"cell": {"a": 6.733, "c": 7.634}, "sites": [["Cs", "1a", 0, 0, 0], ["Y", "1d", "1/3", "2/3", 0.5], ["Mn", "1f", "2/3", "1/3", 0.5], ["Cl", "6l", 0.3792, 0.0103, 0.3045]], "relaxed_in": "r²SCAN+U+rVV10 (U = 1.7 eV on Mn)", "starting_structure": "a calculated one from the Alexandria database"}, "ground_state": {"method": "r²SCAN+U+rVV10", "program": "dft", "energy_above_hull_meV_per_atom": 42}, "notes_on_the_results": {"notes": ["By their coarse meshes of k-points, the list's energies can be several meV off.", "The lowest orders that were compared lie within 1 meV per magnetic atom of each other, so in this method the crystal would order only below about 10 K, if at all, unless other pairs of spins couple more strongly.", "The magnetic order is undecided, since the lowest states are too close to rank with confidence. One of them has opposed spins and no net moment, and the values are for another.", "No state is clearly lower than this one, of those found from four collinear starts. The list's distances and energies, per Mn, are from rougher runs with fewer k-points, on the structure relaxed from parallel spins. With the full k-points, and relaxed only where that promised a gain, the best other state lies 0.1 meV per Mn lower. That is so slight that parallel spins are shown by convention. The gap depends on the order: in r²SCAN+U+rVV10 and on the same k-points, another state, with opposed spins and no net moment, has a gap that is 0.07 eV wider."]}}